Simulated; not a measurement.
{"property": "core-level binding energies and their shifts (XPS)", "surface": "α-cristobalite SiO₂(101) with 4.9 single silanols per nm²", "species": "What this step leaves on the surface.", "step": "Oxidant's insertion, on α-cristobalite SiO₂(101) with 4.9 single silanols per nm²: first Ru(EtCp)(dmpd) binds at O–H and loses dmpd as Hdmpd; and in this step O₃ adds across a C–C bond of the grafted group's EtCp", "equation": "O–Ru(EtCp)* + O₃ → O–Ru(EtCpO₃)*", "notation": "A star marks what is bound to the surface. The atoms before a grafted atom count the surface's hydrogens that its ligands have taken, and it may be bonded to more. EtCp is ethylcyclopentadienyl and dmpd is 2,4-dimethylpentadienyl.", "molecules": ["Ru(EtCp)(dmpd), (2,4-dimethylpentadienyl)(ethylcyclopentadienyl)ruthenium (DER)", "O₃, ozone"], "structure_from": "r²SCAN+rVV10 in our DFT code relaxed it, after a search with a learned potential. In that functional the step's energy is -1.41 eV, where a negative one is downhill. That doesn't show that the step occurs, and the product may have lower forms.", "slab": "The slab was cut from the bulk crystal, with two sheets of tetrahedra. Its lowest layers are held at the bulk's places, and their cut bonds are capped with H. Its top was annealed with the learned potential PET-MAD-S 1.6, and r²SCAN+rVV10 then chose among several forms. Here its cell has 67 O, 32 Si, 24 H, Ru and 7 C in all, on 1.63 nm², which makes 0.61 of the added species per nm².", "definition": "A binding energy is the energy that takes one electron out of that atom's core shell, with the other electrons relaxed and the nuclei held, as in the main line of an X-ray photoelectron spectrum (XPS). It counts from the clean face's vacuum level, with the substrate's own lines held where they are on the clean face, as spectra are aligned in practice. A measured spectrum counts from the sample's Fermi level, and so lies several eV lower, so it's the distances between the lines here, the substrate's included, that compare with one. A shift is this line less the other, so that a positive one is a higher binding energy. Its initial-state part is the change in the depth of the shell's Kohn–Sham level without a hole, and its final-state part is the rest, which is negative where the hole is better screened. Satellites, multiplets and vibrations are left out.", "method": "Plane-wave PAW DFT in VASP 6.6.1, in r²SCAN, HSE06 and PBEsol, all on that one structure, with a cutoff of 450 eV, real-space projectors, Gaussian smearing of 0.05 eV, the Γ point, and the Coulomb kernel cut off across the vacuum. The PAW files are O, Si_GW, H, Ru and C. Each energy is the difference of two self-consistent total energies, with and without the hole (ΔSCF). The hole is spherical and has no spin, and the rest of the core is frozen. The runs are spin-polarised, with the total moment held at 2 μB. The electron leaves the slab. Our own classical correction turns the thin slab, with a hole in every cell, into a thick solid with one hole. It treats the hole as a charge in a layered dielectric (after Komsa and Pasquarello, Phys. Rev. Lett. 110, 095505, 2013), whose permittivity is the slab's own answer to a field in r²SCAN. With a hole the bands' fillings are held, with few or no empty bands, so VASP's warnings of too few bands and of their order are expected. The energy is minimised until a step gains under 3 meV, or for at most 21 steps (twice, if those still gain over 30), in PBEsol from the ground state's orbitals, and then in each other functional from the last one's. That aims at the state which grows out of the ground state, though where the hole pulls an empty level down, electrons can drift into it. Charges are Bader's, from critic2, and count the hole's own. They're only a rough guide to a shift, since a hole makes its atom's basin swell, and the border between two atoms of one element moves easily. So a species' gain of Bader electrons overstates what the hole draws from the slab, most of all where its atom is bonded to the surface. A bond here is a distance within about 0.4 Å of the sum of two covalent radii.", "scale": "The calculation gives only differences, so each functional is made to match one measured line of each element, which no shift depends on: Ru 3d5/2 at 280 eV from the Fermi level in ruthenium (as given by the X-Ray Data Booklet), with HSE06 made to match r²SCAN on RuCp2 gas instead; O 1s at 539.9 eV in H2O gas (as given by Ozaki et al., 2016); C 1s at 290.84 eV in CH4 gas (as given by Wang and Chong, 2025); Si 2p3/2 at 107.1 eV in SiH4 gas (our estimate from the 107.3 eV that Ozaki et al., 2016 give for Si 2p, which we take for the doublet's centre). ", "known_errors": "Our lab check was on OH, water and small molecules on oxides, half of them on TiO₂. r²SCAN missed 14 measured shifts between two lines of one element in one sample by 0.30 eV on average, or 11% of their mean size (HSE06 by 0.31 eV and PBEsol by 0.29 eV), and by 1.1 at most, and had the right sign in 14 of the 14 of 0.2 eV or more. It missed 4 distances between lines of unlike elements by 0.34 eV on average, or 0.16% (HSE06 by 0.26 eV and PBEsol by 0.53 eV), and by 0.5 at most. That met our own marks. It had no case like this one, with such a species on this sort of substrate, so these values' errors may be larger. A transition metal's own line in a compound is less sure: r²SCAN missed 6 measured shifts of Ti, Cr, Fe and Co between gases by 0.45 eV on average, or 18% (HSE06 by 0.30 eV). The scale of Ru is set in a metallic crystal, and carries over to other materials less well. On such scales r²SCAN's binding energies of gases were off from measurements by -0.1 to +0.1 eV for Sn, -1.2 to -0.3 eV for Ti, -1.1 to -0.3 eV for Cr, +0.3 to +0.4 eV for Fe and +0.2 to +0.9 eV for Co (at most 0.3%), and no other element was tested. A distance between such a line and another element's has that error too, and shifts between like compounds should be surer. On the molecules by which we chose the PAW files, r²SCAN's shifts differed on average from those of all-electron PySCF, whose whole core relaxes, by 0.34 eV for Ru (5%; 3 molecules; 0.07 eV in the final-state part alone), 0.03 eV for O (2%; 8 molecules; 0.05 eV in the final-state part alone), 0.05 eV for C (1%; 10 molecules; 0.03 eV in the final-state part alone) and 0.18 eV for Si (7%; 6 molecules; 0.11 eV in the final-state part alone). In tests on a few insulators and semiconductors, a line moved by 0.03 eV on average and 0.16 at most with the holes twice as far apart, at the same coverage (21 holes, in PBEsol); by 0.03 eV on average and 0.10 at most with a thicker slab (9 holes, in PBEsol); by 0.01 eV on average and 0.08 at most with a finer k-mesh (15 holes, in PBEsol); by 0.03 eV on average and 0.13 at most with a cutoff of 600 eV and exact projectors (9 holes, in r²SCAN). Between our thin slabs of one compound, the distance of the substrate's own lines from each other varies by up to about 0.4 eV (0.7 in SrTiO₃). No shift of a surface species from a free molecule was checked against measurements, and such a one also has the error of the face's vacuum level. The lines are for this coverage, and include the field of the species in the other cells. In three PBEsol tests outside metals, a quarter of the coverage moved a line by 0.14 to 0.37 eV, or 14 to 27% of the species' change to the vacuum level. A line also depends on its structure: bonds 0.02 Å shorter moved one molecule's Hf 4f by 0.22 eV.", "substrate": {"about": "Its own lines are of a hole on one atom near the clean slab's middle, which is only 4 Å under its outermost atoms, moved by their initial-state shifts to the mean of that element's atoms there.", "binding_energy_eV": {"Si 2p3/2": {"r²SCAN": 108.64, "HSE06": 108.69, "PBEsol": 108.4}, "O 1s": {"r²SCAN": 537.97, "HSE06": 537.95, "PBEsol": 537.94}}, "electronic_permittivity_in_the_slab's_middle_in_r²SCAN": 2.2, "change_of_the_vacuum_level_from_the_clean_face's_in_r²SCAN_eV": -0.18}, "lines": [{"line": "Ru 3d5/2", "atom": "Ru1", "which_is": "Ru in C7H9O3Ru, bonded to 3 C, and to 2 O of the surface", "atoms_like_it_with_itself": 1, "bond_lengths_ang": {"C": [2.07, 2.1, 2.14], "surface O": [2.03, 2.42]}, "height_over_the_clean_face's_outermost_heavy_atom_ang": 1.0, "doubt": "The atom has a moment, so its measured line is split by the hole's spin, and this is only about the mean of those parts.", "binding_energy_eV": {"r²SCAN": 286.81, "HSE06": 287.0, "PBEsol": 286.36}, "shifts": [{"from": "free Ru(EtCp)(dmpd)'s Ru bonded to 10 C", "eV": {"r²SCAN": 1.2, "HSE06": 1.38, "PBEsol": 0.83}, "initial-state_part_in_r²SCAN_eV": 1.28, "final-state_part_in_r²SCAN_eV": -0.08}], "in_r²SCAN": {"bader_charge_without_and_with_the_hole_e": [0.89, 0.75], "species'_gain_of_bader_electrons_with_the_hole": 0.39, "moment_without_and_with_the_hole_muB": [1.81, 1.33], "correction_for_the_hole's_images_already_included_eV": 2.18}}, {"line": "O 1s", "atom": "O2", "which_is": "O in C7H9O3Ru, bonded to O and C", "atoms_like_it_with_itself": 2, "bond_lengths_ang": {"O": [1.44], "C": [1.44]}, "height_over_the_clean_face's_outermost_heavy_atom_ang": 2.2, "doubt": "Its energy was slow to settle, probably as electrons drifted into a level that the hole pulls down. So every functional's value may include some or all of that transfer, and a measured line may be split, or lie higher. ", "binding_energy_eV": {"r²SCAN": 539.06, "HSE06": 539.25, "PBEsol": 539.06}, "shifts": [{"from": "the substrate's own line", "eV": {"r²SCAN": 1.08, "HSE06": 1.3, "PBEsol": 1.12}, "initial-state_part_in_r²SCAN_eV": 1.69, "final-state_part_in_r²SCAN_eV": -0.61}, {"from": "free O3's O bonded to O", "eV": {"r²SCAN": -2.69, "HSE06": -2.5, "PBEsol": -2.71}, "initial-state_part_in_r²SCAN_eV": -0.89, "final-state_part_in_r²SCAN_eV": -1.8}], "in_r²SCAN": {"bader_charge_without_and_with_the_hole_e": [-0.53, -0.29], "species'_gain_of_bader_electrons_with_the_hole": 0.13, "range_of_the_like_atoms'_initial-state_shifts_from_this_one_eV": [0.0, 0.18], "correction_for_the_hole's_images_already_included_eV": 2.24}}, {"line": "C 1s", "atom": "C3", "which_is": "C in C7H9O3Ru, bonded to H, O and 2 C", "atoms_like_it_with_itself": 2, "bond_lengths_ang": {"H": [1.09], "O": [1.45], "C": [1.51, 1.56]}, "height_over_the_clean_face's_outermost_heavy_atom_ang": 1.5, "binding_energy_eV": {"r²SCAN": 291.9, "HSE06": 292.1, "PBEsol": 291.88}, "shifts": [{"from": "free Ru(EtCp)(dmpd)'s C bonded to H, 2 C and Ru (the mean of 4 such atoms, at 289.85 eV in r²SCAN, which lie from 289.78 to 289.94)", "eV": {"r²SCAN": 2.06, "HSE06": 2.17, "PBEsol": 1.91}, "initial-state_part_in_r²SCAN_eV": 2.12, "final-state_part_in_r²SCAN_eV": -0.06}], "in_r²SCAN": {"bader_charge_without_and_with_the_hole_e": [0.43, -0.58], "species'_gain_of_bader_electrons_with_the_hole": 0.14, "correction_for_the_hole's_images_already_included_eV": 2.21}}, {"line": "O 1s", "atom": "O4", "which_is": "O in C7H9O3Ru, bonded to 2 O", "atoms_like_it_with_itself": 1, "bond_lengths_ang": {"O": [1.44, 1.45]}, "height_over_the_clean_face's_outermost_heavy_atom_ang": 3.1, "doubt": "Its energy was slow to settle, probably as electrons drifted into a level that the hole pulls down. So every functional's value may include some or all of that transfer, and a measured line may be split, or lie higher. ", "binding_energy_eV": {"r²SCAN": 540.17, "HSE06": 540.44, "PBEsol": 540.18}, "shifts": [{"from": "the substrate's own line", "eV": {"r²SCAN": 2.2, "HSE06": 2.49, "PBEsol": 2.24}, "initial-state_part_in_r²SCAN_eV": 2.85, "final-state_part_in_r²SCAN_eV": -0.65}, {"from": "free O3's O bonded to 2 O", "eV": {"r²SCAN": -7.12, "HSE06": -7.09, "PBEsol": -7.07}, "initial-state_part_in_r²SCAN_eV": -4.74, "final-state_part_in_r²SCAN_eV": -2.38}], "in_r²SCAN": {"bader_charge_without_and_with_the_hole_e": [-0.06, 0.03], "species'_gain_of_bader_electrons_with_the_hole": 0.14, "correction_for_the_hole's_images_already_included_eV": 2.24}}, {"line": "C 1s", "atom": "C5", "which_is": "C in C7H9O3Ru, bonded to H, 2 C and Ru", "atoms_like_it_with_itself": 2, "bond_lengths_ang": {"H": [1.08], "C": [1.42, 1.51], "Ru": [2.14]}, "height_over_the_clean_face's_outermost_heavy_atom_ang": 2.1, "binding_energy_eV": {"r²SCAN": 290.19, "HSE06": 290.32, "PBEsol": 290.23}, "shifts": [{"from": "free Ru(EtCp)(dmpd)'s C bonded to H, 2 C and Ru (the mean of 4 such atoms, at 289.85 eV in r²SCAN, which lie from 289.78 to 289.94)", "eV": {"r²SCAN": 0.34, "HSE06": 0.39, "PBEsol": 0.25}, "initial-state_part_in_r²SCAN_eV": 0.83, "final-state_part_in_r²SCAN_eV": -0.49}], "in_r²SCAN": {"bader_charge_without_and_with_the_hole_e": [-0.12, -1.16], "species'_gain_of_bader_electrons_with_the_hole": 0.19, "range_of_the_like_atoms'_initial-state_shifts_from_this_one_eV": [0.0, 0.14], "correction_for_the_hole's_images_already_included_eV": 2.22}}, {"line": "C 1s", "atom": "C6", "which_is": "C in C7H9O3Ru, bonded to 3 C and Ru", "atoms_like_it_with_itself": 1, "bond_lengths_ang": {"C": [1.45, 1.5, 1.51], "Ru": [2.1]}, "height_over_the_clean_face's_outermost_heavy_atom_ang": 2.2, "binding_energy_eV": {"r²SCAN": 290.18, "HSE06": 290.32, "PBEsol": 290.29}, "shifts": [{"from": "free Ru(EtCp)(dmpd)'s C bonded to 3 C and Ru (the one at 290.13 eV in r²SCAN, 1.42, 1.43, 1.50 and 2.23 Å from its heavy neighbours)", "eV": {"r²SCAN": 0.05, "HSE06": 0.1, "PBEsol": 0.0}, "initial-state_part_in_r²SCAN_eV": 0.62, "final-state_part_in_r²SCAN_eV": -0.57}], "in_r²SCAN": {"bader_charge_without_and_with_the_hole_e": [-0.06, -1.06], "species'_gain_of_bader_electrons_with_the_hole": 0.21, "correction_for_the_hole's_images_already_included_eV": 2.22}}, {"line": "C 1s", "atom": "C7", "which_is": "C in C7H9O3Ru, bonded to 3 H and C", "atoms_like_it_with_itself": 1, "bond_lengths_ang": {"H": [1.09, 1.09, 1.09], "C": [1.52]}, "height_over_the_clean_face's_outermost_heavy_atom_ang": 1.5, "binding_energy_eV": {"r²SCAN": 289.91, "HSE06": 289.94, "PBEsol": 289.87}, "shifts": [{"from": "free Ru(EtCp)(dmpd)'s C bonded to 3 H and C (the one at 290.23 eV in r²SCAN, 1.52 Å from its heavy neighbour)", "eV": {"r²SCAN": -0.32, "HSE06": -0.29, "PBEsol": -0.38}, "initial-state_part_in_r²SCAN_eV": 0.3, "final-state_part_in_r²SCAN_eV": -0.62}], "in_r²SCAN": {"bader_charge_without_and_with_the_hole_e": [0.06, -1.11], "species'_gain_of_bader_electrons_with_the_hole": 0.07, "correction_for_the_hole's_images_already_included_eV": 2.21}}, {"line": "C 1s", "atom": "C8", "which_is": "C in C7H9O3Ru, bonded to 2 H and 2 C", "atoms_like_it_with_itself": 1, "bond_lengths_ang": {"H": [1.09, 1.1], "C": [1.5, 1.52]}, "height_over_the_clean_face's_outermost_heavy_atom_ang": 2.6, "binding_energy_eV": {"r²SCAN": 290.38, "HSE06": 290.44, "PBEsol": 290.35}, "shifts": [{"from": "free Ru(EtCp)(dmpd)'s C bonded to 2 H and 2 C", "eV": {"r²SCAN": -0.13, "HSE06": -0.09, "PBEsol": -0.2}, "initial-state_part_in_r²SCAN_eV": 0.42, "final-state_part_in_r²SCAN_eV": -0.55}], "in_r²SCAN": {"bader_charge_without_and_with_the_hole_e": [0.06, -1.09], "species'_gain_of_bader_electrons_with_the_hole": 0.12, "correction_for_the_hole's_images_already_included_eV": 2.28}}, {"line": "O 1s", "atom": "O9", "which_is": "surface O bonded to H and Si, and to Ru of the species", "atoms_like_it_with_itself": 1, "bond_lengths_ang": {"H": [0.97], "Si": [1.66], "species Ru": [2.42]}, "height_over_the_clean_face's_outermost_heavy_atom_ang": 0.0, "binding_energy_eV": {"r²SCAN": 539.01, "HSE06": 539.05, "PBEsol": 538.9}, "shifts": [{"from": "the substrate's own line", "eV": {"r²SCAN": 1.04, "HSE06": 1.1, "PBEsol": 0.96}, "initial-state_part_in_r²SCAN_eV": 0.98, "final-state_part_in_r²SCAN_eV": 0.06}], "in_r²SCAN": {"bader_charge_without_and_with_the_hole_e": [-1.43, -0.93], "correction_for_the_hole's_images_already_included_eV": 2.07}}, {"line": "O 1s", "atom": "O10", "which_is": "surface O bonded to Si, and to Ru of the species", "atoms_like_it_with_itself": 1, "bond_lengths_ang": {"Si": [1.6], "species Ru": [2.03]}, "hydrogen_bonds": ["accepted from O, 2.09 Å from the H"], "height_over_the_clean_face's_outermost_heavy_atom_ang": -0.5, "binding_energy_eV": {"r²SCAN": 536.11, "HSE06": 536.03, "PBEsol": 536.27}, "shifts": [{"from": "the substrate's own line", "eV": {"r²SCAN": -1.86, "HSE06": -1.92, "PBEsol": -1.67}, "initial-state_part_in_r²SCAN_eV": -0.85, "final-state_part_in_r²SCAN_eV": -1.01}], "in_r²SCAN": {"bader_charge_without_and_with_the_hole_e": [-1.43, -0.85], "correction_for_the_hole's_images_already_included_eV": 2.07}}], "agreement_of_the_functionals": {"shifts_whose_sign_they_agree_on": 10, "shifts_whose_sign_they_disagree_on": 0, "other_shifts_within_0.1_eV_of_zero_in_one_or_more": 2, "their_mean_span": "0.20 eV, or 12% of the shifts' mean size"}, "clean_face's_top_atoms'_binding_energies_in_r²SCAN_eV": ["O bonded to H and Si, 0.3 Å deep: 538.52", "O bonded to 2 Si, 1.3 Å deep: 538.13", "O bonded to 2 Si, 1.9 Å deep: 538.04", "O bonded to 2 Si, 2.9 Å deep: 537.98"], "structure": {"about": "In Å, with z along the outward normal. The atoms with lines are numbered, and the rest of the species and the slab's nearest atoms follow.", "cell_ang": [[12.857, 0.0, 0.0], [-2.052, 12.692, 0.0], [0.0, 0.0, 22.0]], "atoms": ["Ru1 0.00 0.00 0.00", "O2 -0.19 -4.00 1.23", "C3 -1.57 -2.24 0.48", "O4 -1.29 -3.75 2.12", "C5 0.68 -1.67 1.15", "C6 -1.48 -0.91 1.18", "C7 -3.76 -0.01 0.54", "C8 -2.71 -0.18 1.63", "O9 2.09 0.72 -1.00", "O10 -1.14 0.84 -1.46", "C -0.21 -0.84 1.88", "C -0.10 -2.77 0.48", "H -2.05 -2.21 -0.49", "H -3.14 -0.74 2.47", "H -2.42 0.80 2.03", "H -4.11 -0.98 0.16", "H -3.36 0.56 -0.30", "H -4.64 0.52 0.92", "H 0.01 -0.24 2.76", "H 1.72 -1.81 1.39", "H 0.28 -3.08 -0.49", "O -2.30 -3.27 1.20", "H 2.58 -0.11 -0.90", "Si -1.36 0.03 -2.81", "Si 2.42 1.50 -2.43", "H -2.77 -4.82 -0.09", "H -1.38 2.88 -1.07", "O -1.66 -3.70 -2.32", "O 0.86 -3.53 -2.98", "O 1.10 2.35 -2.77", "O -0.84 0.97 -4.04", "O 2.69 -2.52 -1.33", "O 2.66 0.36 -3.54", "O -0.50 -1.36 -2.83", "O 3.70 2.48 -2.32", "O -2.88 -0.48 -3.10", "O -5.39 -0.68 -2.33", "Si -0.61 -2.92 -3.26", "O -4.25 1.69 -2.89", "O -3.09 -5.35 -0.84", "O -1.50 3.84 -1.01", "Si -0.04 2.38 -3.92", "Si 2.42 -3.24 -2.78", "H 3.61 -2.58 -1.01", "Si -4.36 0.13 -3.28", "Si -2.90 -4.74 -2.32"]}, "run_times": ["the ground state of a slab in VASP, in PBEsol and then r²SCAN and then HSE06, with its answer to a field (131 atoms): 2,988 s on 16 vCPUs (Intel Xeon).", "a core hole of a slab in VASP, in PBEsol and then r²SCAN and then HSE06, 10 runs (131 atoms): 1,502 to 2,816 s each on 16 vCPUs (AMD EPYC, Intel Xeon)."]}